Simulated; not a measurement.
{"formula": "La5PtSe4", "space_group": "I4/mmm", "property": "electron–phonon coupling and superconductivity", "method": {"name": "Harmonic phonons and their coupling to the electrons by linear response in r²SCAN, without spin–orbit coupling, and then the isotropic Eliashberg equations, with an assumed μ* of 0.13, the conventional value (arXiv:cond-mat/9604124), which we take at the phonons' root mean square energy", "program": "dft", "known_error": "In our tests on 39 superconductors it gave 0.3 to 5.5 times the measured transition temperature, and typically 1.3 times, on 20 its λ was typically 1.5 times the value inferred from experiment, and a few metals that hardly superconduct, or don't, got transitions of up to 12 K."}, "notes": ["The mesh of phonons stands for a supercell 13 Å wide. The electrons' smearing of 0.4 eV, with which the phonons were calculated, can hide a weak charge-density wave. For the sums over the Fermi surface, the phonons and their coupling were interpolated onto a much denser mesh.", "Spin–orbit coupling is left out, which may matter with Pt.", "Our own script gets the gap at 0 K, which is Δ and not 2Δ, from the isotropic transition by Mitrović's fit, the coherence length from that gap, and the penetration depth from λ and the plasma energy, as means over directions for a crystal without defects."], "caution": "Some of these results are doubtful; see the notes after them.", "values": {"electron_phonon_coupling_lambda": 0.49, "lambda_by_the_element_that_moves": {"La": 0.33, "Pt": 0.07, "Se": 0.09}, "three_lowest_branches_share_of_lambda_percent": 49, "most_strongly_coupled_share_of_the_zone_that_gives_half_of_lambda_percent": 36, "superconducting_temperature_K": 0.47, "superconducting_temperature_at_other_mu_star_K": {"0.10": 0.83, "0.16": 0.24}, "superconducting_temperature_anisotropic_K": 0.8, "superconducting_temperature_by_mcmillans_formula_K": 0.56, "superconducting_temperature_by_allen_and_dynes_formula_K": 0.58, "superconducting_gap_meV": 0.072, "london_penetration_depth_nm": 80, "coherence_length_nm": 820, "sommerfeld_coefficient_with_phonon_enhancement_mJ_per_K2_per_mol_of_formula_units": 20, "states_of_both_spins_at_fermi_level_per_eV_per_atom": 0.56, "plasma_energy_eV": 3.0, "root_mean_square_fermi_speed_1e6_m_per_s": 0.42, "coupling_weighted_logarithmic_mean_phonon_energy_meV": 7.2, "coupling_weighted_root_mean_square_phonon_energy_meV": 9.8, "lambda_times_mean_square_phonon_energy_meV2": 48, "phonon_energy_below_which_half_of_lambda_lies_meV": 7.2, "highest_phonon_energy_meV": 22}, "structure": {"cell": {"a": 4.299, "c": 30.331}, "sites": [["La", "2a", 0, 0, 0], ["La", "4e", 0, 0, 0.2018], ["La", "4e", 0, 0, 0.4025], ["Pt", "2b", 0, 0, 0.5], ["Se", "4e", 0, 0, 0.1012], ["Se", "4e", 0, 0, 0.3023]], "relaxed_in": "r²SCAN+rVV10", "starting_structure": "a calculated one from the Alexandria database"}, "ground_state": {"method": "r²SCAN+rVV10", "program": "dft", "energy_above_hull_meV_per_atom": 26, "magnetic_order": "none"}, "notes_on_the_results": {"notes": ["The values aren't for the structure given, but for the one to which it relaxes again in r²SCAN without dispersion forces, where its volume is 1.4% larger.", "The anisotropic transition temperature is from equations that let the gap vary over the Fermi surface, and follow the density of states away from the Fermi level. At a quarter of that temperature, the middle 90% of the states at the Fermi level have gaps of 0.030 to 0.162 meV, a spread of 151% of their mean. With a transition under 1 K, that spread is unsure, and isn't among the values.", "With an eighth of the points on the mesh for the Fermi surface, λ comes out 4% higher, and the transition within 0.1 K. The full mesh's density of states is within 3% of the converged one. The phonons' own mesh wasn't refined. The phonons were calculated directly at none of the wavevectors that would double the primitive cell, so an instability there could be missed.", "A run warned that the anisotropic equations gave gaps of both signs. An assumed μ* can then stand for too little repulsion, so their transition temperature may be too high."]}, "run_times": {"this_property": ["r²SCAN single point, 2 runs (10 atoms): 12 s (49 k-points) and 30 s (324 k-points) on 4 vCPUs (Intel Xeon).", "r²SCAN relaxation (10 atoms, 144 k-points, 5 steps): 10 s on 16 vCPUs (Intel Xeon).", "r²SCAN DFPT electron–phonon coupling with its ground state, Boltzmann resistivity and Eliashberg equations (10 atoms, 243 k-points, 9-point q-mesh, 4,608-point fine k- and q-mesh): 29 min on 60 vCPUs (Intel Xeon).", "Together these used 29 vCPU-hours."]}}